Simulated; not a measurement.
{"formula": "Hg2MoO4", "space_group": "C2/c", "property": "lattice thermal conductivity", "of": {"temperature_K": 300}, "method": {"name": "the phonons' Boltzmann equation with three-phonon, four-phonon and isotope scattering, and wave-like tunnelling between branches, on forces from r²SCAN+rVV10", "program": "The DFT code, phono3py 4.13 and FourPhonon 1.3, with our own scripts for the force constants", "known_error": "In our test of r²SCAN near 300 K on 44 crystals that are bonded in three dimensions, it lay typically 13% above single crystals' measured values and 50% above polycrystals', and one in ten was off by a factor of 2."}, "notes": ["The crystal is taken as perfectly ordered, and any mixing of its elements on one kind of site, as in a solid solution, would usually lower the conductivity, and greatly if their masses differ widely.", "The conductivity is a mean over directions, for the perfect lattice as it is at 0 K, whether or not that survives to this temperature.", "The force constants were fitted to the forces in 100 randomly displaced supercells, with Born charges found by perturbation theory with r²SCAN.", "The strongest bonds set the cubic forces' share, which says little of a loosely held atom.", "The carriers' medians are weighted by the heat that each mode carries, and that of the free path needn't be the product of the other two. These medians follow whichever modes still carry the heat, so more scattering can raise them.", "The carriers' speed along a direction is only its part that way, and the figures that name no direction are of the mean.", "Branches are counted from the lowest at each wavevector.", "The phonons' mesh has 550 wavevectors, and a listed mode's share of the heat is that of all its equivalent wavevectors together. The modes nearest Γ also stand for the longer waves that the mesh misses, so their shares, and those of the lowest frequencies, depend on the mesh. The four-phonon rates are sampled at random, so the lifetime and share of a mode that is scattered mostly that way can be far off.", "Tunnelling between branches is in the conductivity, and is left out of the shares of the heat and of the medians.", "Wavevectors q are in the reciprocal axes of the conventional cell. After ≡ comes the shortest equivalent one.", "The values leave out spin–orbit coupling.", "The remaining notes are on the crystal's structure and ground state.", "The gap in r²SCAN+rVV10 is typically 20 to 30% too narrow, by our tests."], "structure": {"cell": {"a": 8.694, "b": 11.555, "c": 4.885, "beta": 114.48}, "sites": [["Hg", "8f", 0.1403, 0.1075, 0.4822], ["Mo", "4e", 0, 0.6016, 0.25], ["O", "8f", 0.1345, 0.451, 0.1444], ["O", "8f", 0.1433, 0.305, 0.6983]], "relaxed_in": "r²SCAN+rVV10", "starting_structure": "a calculated one from the Materials Project"}, "values": {"conductivity_W_per_m_K": 2.3, "conductivity_by_axis_W_per_m_K": {"a": 2.3, "b": 1.0, "c": 2.5}, "principal_conductivities_W_per_m_K": [1.0, 1.7, 4.1], "isotopically_pure_conductivity_W_per_m_K": 2.3, "conductivity_in_100_nm_grains_W_per_m_K": 1.7, "conductivity_by_axis_within_one_100_nm_grain_W_per_m_K": {"a": 1.6, "b": 0.78, "c": 1.9}, "frequency_below_which_heat_is_carried_in_100_nm_grains_cm-1": {"50%": 39, "90%": 284}, "percent_of_heat_by_the_lowest_three_branches_in_100_nm_grains": 57, "lattice_thermal_diffusivity_mm2_per_s": 1.1, "isochoric_heat_capacity_MJ_per_m3_K": 2.09, "heat_carriers": {"median_free_path_nm": 24, "median_speed_km_per_s": 1.8, "median_lifetime_ps": 15, "percent_of_heat_capacity_that_carries_half_the_heat": 0.95}, "heat_carriers_along_the_best_direction": {"median_speed_km_per_s": 2.0, "median_lifetime_ps": 15, "percent_of_heat_capacity_that_carries_half_the_heat": 0.46}, "heat_carriers_along_the_worst_direction": {"median_speed_km_per_s": 0.85, "median_lifetime_ps": 16, "percent_of_heat_capacity_that_carries_half_the_heat": 0.35}, "frequency_below_which_heat_is_carried_cm-1": {"50%": 33, "90%": 183}, "percent_of_heat_by_frequency_cm-1": {"0 to 50": 70, "50 to 100": 15, "100 to 150": 3, "150 to 200": 3, "200 to 250": 1, "250 to 300": 2, "300 to 350": 1, "350 to 400": 0, "over 400": 5}, "percent_of_heat_by_branch": {"1": 18, "2": 27, "3": 23, "4": 2, "5": 1, "6": 1, "7 to 42": 29}, "modes_that_carry_the_most_heat": [{"branch": 3, "at": "q = (0, 0, 1/11)", "equivalent_wavevectors": 2, "frequency_cm-1": 33, "speed_km_per_s": 5.0, "lifetime_ps": 33, "percent_of_heat": 4.9}, {"branch": 2, "at": "q = (1/5, 0, −1/11)", "equivalent_wavevectors": 2, "frequency_cm-1": 15, "speed_km_per_s": 2.7, "lifetime_ps": 90, "percent_of_heat": 4.3}, {"branch": 3, "at": "q = (0, 1/5, 1/11)", "equivalent_wavevectors": 4, "frequency_cm-1": 34, "speed_km_per_s": 4.4, "lifetime_ps": 23, "percent_of_heat": 4.3}, {"branch": 2, "at": "q = (1/5, 1/5, −1/11)", "equivalent_wavevectors": 4, "frequency_cm-1": 16, "speed_km_per_s": 2.5, "lifetime_ps": 51, "percent_of_heat": 3.5}, {"branch": 3, "at": "q = (1/5, 1/5, 0)", "equivalent_wavevectors": 4, "frequency_cm-1": 40, "speed_km_per_s": 3.7, "lifetime_ps": 15, "percent_of_heat": 2.2}, {"branch": 3, "at": "q = (1/5, 0, 0)", "equivalent_wavevectors": 2, "frequency_cm-1": 39, "speed_km_per_s": 4.1, "lifetime_ps": 18, "percent_of_heat": 2.1}, {"branch": 3, "at": "q = (0, 1/5, 0)", "equivalent_wavevectors": 2, "frequency_cm-1": 16, "speed_km_per_s": 2.7, "lifetime_ps": 50, "percent_of_heat": 1.7}, {"branch": 2, "at": "q = (0, 0, 1/11)", "equivalent_wavevectors": 2, "frequency_cm-1": 14, "speed_km_per_s": 2.0, "lifetime_ps": 70, "percent_of_heat": 1.7}], "heat_capacity_weighted_anharmonic_linewidth_percent_of_frequency": 3.2, "cubic_forces_at_classical_thermal_displacements_percent_of_harmonic": 16, "four_phonon_percent_of_heat_carrying_phonons_scattering": 18, "tunnelling_percent_of_conductivity": 8}, "ground_state": {"method": "r²SCAN+rVV10", "program": "dft", "energy_above_hull_meV_per_atom": 0, "magnetic_order": "none"}, "notes_on_the_results": {"notes": ["The direction of the lowest principal value lies along b.", "The conductivity would be 21% higher without four-phonon scattering, and 1% lower in the relaxation-time approximation.", "Our own correction for the longest sound waves, which phono3py's mesh samples poorly, gives 13% of the conductivity.", "The grains' walls are taken to scatter every phonon. The conductivity in grains includes 0.18 W/(m K) of tunnelling, which was calculated again with the walls' scattering added to the modes' widths. The values by axis within one grain include tunnelling.", "Tunnelling isn't calculated again for the mean values without four-phonon scattering and with one isotope of each element, but is held at 0.18 W/(m K).", "By the fitted force constants, the lowest optical mode at Γ is 47 cm⁻¹, moving the atoms mostly along b, with 92% of its kinetic energy on Hg; and the lowest mode of the waves that double the cell, at the zone-boundary point q = (1, 0, 0) ≡ (0, 1, 0), is 18 cm⁻¹, moving the atoms mostly along a, with 73% of its kinetic energy on Hg, 16% on Mo and 11% on O. Under 40 cm⁻¹ the fit can be off by tens of cm⁻¹, and can hide a weak instability. A mode can be low because its atoms are heavy, so these shares needn't show which atom is held most loosely.", "A separate calculation of its harmonic spectrum, by frozen waves, found no imaginary mode at its own wavevectors."]}, "run_times": {"this_property": ["Drawing of randomly displaced supercells: 2 s on 4 vCPUs (AMD EPYC).", "r²SCAN+rVV10 single point, 104 runs: from 6 s (42 atoms, 8 k-points) to 33 s (70 atoms, 18 k-points) on 16 vCPUs, summing to 27 min.", "r²SCAN DFPT permittivity and Born charges with their ground state (14 atoms, 72 k-points, further k-points of its own for the field's response): 43 s on 16 vCPUs (AMD EPYC).", "phono3py and FourPhonon, phonon Boltzmann transport with three-phonon scattering and randomly sampled four-phonon processes, after a fit of force constants to given forces (14 atoms, 550 three-phonon q-points): 5.5 min on 16 vCPUs (AMD EPYC).", "Together these used 9.0 vCPU-hours."]}}